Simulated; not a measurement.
{"formula": "CdSiP2", "space_group": "I-42d", "property": "optical phonons", "units": {"highest phonon at Γ without LO–TO splitting": "cm⁻¹", "highest phonon at Γ with LO–TO splitting": "cm⁻¹", "TO phonon at Γ": "cm⁻¹", "LO phonon at Γ": "cm⁻¹"}, "notes": ["The starting structure is a calculated one from the Open Quantum Materials Database, with 8 atoms in the primitive cell.", "A method without structure_from relaxed the crystal itself. Its time sums all of its runs on this crystal, with any search of magnetic orders. A method with structure_from starts from that ground state, whose runs its time leaves out, and so does one with relaxed_again_from, which then relaxes the crystal by its own method. Runs on elements and free atoms, which many crystals share, are mostly left out too. Machines differ, so like runs' times can differ severalfold. K-points are counted before symmetry."], "notes_on_several_methods": [{"methods": ["B3LYP", "HSE06", "HSE06+D3", "HSEsol", "PBE0", "r²SCAN0", "r²SCANh"], "note": "The force constants come from a coarser k-mesh than usual, and are corrected by the change that r²SCAN shows between the two."}, {"methods": ["B3LYP in our DFT code, on the structure from B3LYP", "HSE06+D3 in our DFT code, on the structure from HSE06+D3", "HSEsol in our DFT code, on the structure from HSEsol", "PBE0 in our DFT code, on the structure from PBE0", "r²SCAN0 in our DFT code, on the structure from r²SCAN0", "r²SCANh in our DFT code, on the structure from r²SCANh"], "note": "Those differ slightly, which adds to the error of any difference between the runs, and can by itself fail a check."}], "caution": "Some of these results are doubtful; see the notes after them.", "calculated": {"learned potentials": [{"method": "PET-MAD, harmonic, on a structure that the potential relaxed and DFT didn't", "program": "the learned potential PET-MAD", "relaxed_again_from": "r²SCAN", "calculation": "harmonic phonons in a learned potential", "values": {"highest phonon at Γ without LO–TO splitting": 472}, "vCPU_hours": 0.049, "longest_run": "phonopy, phonon spectrum and thermal properties from given force constants (8 atoms): 2 s on 4 vCPUs (Intel Xeon)"}, {"method": "PET-OMAD, harmonic, on a structure that the potential relaxed and DFT didn't", "program": "the learned potential PET-OMAD", "relaxed_again_from": "r²SCAN", "calculation": "harmonic phonons in a learned potential", "values": {"highest phonon at Γ without LO–TO splitting": 472}, "vCPU_hours": 0.034, "longest_run": "phonopy, phonon spectrum and thermal properties from given force constants (8 atoms): 2 s on 4 vCPUs (Intel Xeon)"}, {"method": "PET-OMat, harmonic, on a structure that the potential relaxed and DFT didn't", "program": "the learned potential PET-OMat", "relaxed_again_from": "r²SCAN", "calculation": "harmonic phonons in a learned potential", "values": {"highest phonon at Γ without LO–TO splitting": 460}, "vCPU_hours": 0.04, "longest_run": "phonopy, phonon spectrum and thermal properties from given force constants (8 atoms): 2 s on 4 vCPUs (Intel Xeon)"}], "the local density approximation": [{"method": "LDA", "program": "our DFT code", "structure_from": "LDA", "calculation": "lattice dynamics at Γ", "values": {"highest phonon at Γ without LO–TO splitting": 482}, "vCPU_hours": 0.08, "longest_run": "Our DFT code, LDA DFPT Γ-point phonons with their ground state (8 atoms, 147 k-points): 18 s on 16 vCPUs (AMD EPYC)"}, {"method": "LDA", "program": "our DFT code", "structure_from": "LDA", "calculation": "the dielectric response", "qualified_as": {"TO phonon at Γ": "the highest polar mode's", "LO phonon at Γ": "the highest of several in any direction"}, "caution": "Some of these results are doubtful; see the notes after them.", "values": {"highest phonon at Γ with LO–TO splitting": 503, "TO phonon at Γ": 482, "LO phonon at Γ": 503}, "vCPU_hours": 0.067, "longest_run": "Our DFT code, LDA DFPT Γ-point phonons, permittivity and Born charges with their ground state (8 atoms, 147 k-points, 147-point k-mesh for the density and further k-points of its own for the field's response): 15 s on 16 vCPUs (AMD EPYC)", "notes_on_the_results": {"notes": ["In LDA, whose gaps are usually too narrow, the least direct gap is only 1.20 eV, so ε∞, which screens the LO–TO splitting, may be too large."]}}], "GGAs": [{"method": "AM05", "program": "VASP 6.6.1", "structure_from": "AM05", "calculation": "lattice dynamics at Γ", "values": {"highest phonon at Γ without LO–TO splitting": 474}}, {"method": "BLYP", "program": "our DFT code", "structure_from": "BLYP", "calculation": "lattice dynamics at Γ", "values": {"highest phonon at Γ without LO–TO splitting": 426}, "vCPU_hours": 0.2, "longest_run": "Our DFT code, BLYP DFPT Γ-point phonons with their ground state (8 atoms, 147 k-points): 45 s on 16 vCPUs (Intel Xeon)"}, {"method": "BLYP", "program": "our DFT code", "structure_from": "BLYP", "calculation": "the dielectric response", "qualified_as": {"TO phonon at Γ": "the highest polar mode's", "LO phonon at Γ": "the highest of several in any direction"}, "caution": "Some of these results are doubtful; see the notes after them.", "values": {"highest phonon at Γ with LO–TO splitting": 452, "TO phonon at Γ": 426, "LO phonon at Γ": 452}, "vCPU_hours": 0.24, "longest_run": "Our DFT code, BLYP DFPT Γ-point phonons, permittivity and Born charges with their ground state (8 atoms, 147 k-points, 8×8×8 k-mesh for the density and further k-points of its own for the field's response): 54 s on 16 vCPUs (Intel Xeon)", "notes_on_the_results": {"notes": ["In BLYP, whose gaps are usually too narrow, the least direct gap is only 1.32 eV, so ε∞, which screens the LO–TO splitting, may be too large."]}}, {"method": "PBE", "program": "our DFT code", "structure_from": "PBE", "calculation": "lattice dynamics at Γ", "values": {"highest phonon at Γ without LO–TO splitting": 459}, "vCPU_hours": 0.067, "longest_run": "Our DFT code, PBE DFPT Γ-point phonons with their ground state (8 atoms, 147 k-points): 15 s on 16 vCPUs (AMD EPYC)"}, {"method": "PBE", "program": "our DFT code", "structure_from": "PBE", "calculation": "the dielectric response", "qualified_as": {"TO phonon at Γ": "the highest polar mode's", "LO phonon at Γ": "the highest of several in any direction"}, "caution": "Some of these results are doubtful; see the notes after them.", "values": {"highest phonon at Γ with LO–TO splitting": 482, "TO phonon at Γ": 458, "LO phonon at Γ": 482}, "vCPU_hours": 0.42, "longest_run": "Our DFT code, PBE DFPT Γ-point phonons, permittivity and Born charges with their ground state (8 atoms, 147 k-points, 960-point non-uniform k-mesh for the field's response in a reduced basis): 95 s on 16 vCPUs (AMD EPYC)", "notes_on_the_results": {"notes": ["In PBE, whose gaps are usually too narrow, the least direct gap is only 1.42 eV, so ε∞, which screens the LO–TO splitting, may be too large."]}}, {"method": "PBEsol", "program": "our DFT code", "structure_from": "PBEsol", "calculation": "lattice dynamics at Γ", "values": {"highest phonon at Γ without LO–TO splitting": 476}, "vCPU_hours": 0.18, "longest_run": "Our DFT code, PBEsol DFPT Γ-point phonons with their ground state (8 atoms, 147 k-points): 40 s on 16 vCPUs (AMD EPYC)"}, {"method": "PBEsol", "program": "our DFT code", "structure_from": "PBEsol", "calculation": "the dielectric response", "qualified_as": {"TO phonon at Γ": "the highest polar mode's", "LO phonon at Γ": "the highest of several in any direction"}, "caution": "Some of these results are doubtful; see the notes after them.", "values": {"highest phonon at Γ with LO–TO splitting": 496, "TO phonon at Γ": 476, "LO phonon at Γ": 496}, "vCPU_hours": 0.11, "longest_run": "Our DFT code, PBEsol DFPT Γ-point phonons, permittivity and Born charges with their ground state (8 atoms, 147 k-points, 147-point k-mesh for the density and further k-points of its own for the field's response): 24 s on 16 vCPUs (AMD EPYC)", "notes_on_the_results": {"notes": ["In PBEsol, whose gaps are usually too narrow, the least direct gap is only 1.24 eV, so ε∞, which screens the LO–TO splitting, may be too large."]}}, {"method": "PBEsol, harmonic, on the crystal relaxed again in that", "program": "our DFT code", "relaxed_again_from": "r²SCAN", "calculation": "harmonic phonons", "values": {"highest phonon at Γ without LO–TO splitting": 476, "highest phonon at Γ with LO–TO splitting": 496}, "vCPU_hours": 0.78, "longest_run": "Our DFT code, PBEsol DFPT permittivity and Born charges with their ground state (8 atoms, 147 k-points, 256-point k-mesh for the field's response in a reduced basis): 2.1 min on 4 vCPUs (AMD EPYC)"}, {"method": "revPBE", "program": "our DFT code", "structure_from": "revPBE", "calculation": "lattice dynamics at Γ", "values": {"highest phonon at Γ without LO–TO splitting": 451}, "vCPU_hours": 0.062, "longest_run": "Our DFT code, revPBE DFPT Γ-point phonons with their ground state (8 atoms, 5×5×5 k-mesh): 14 s on 16 vCPUs (AMD EPYC)"}, {"method": "revPBE", "program": "our DFT code", "structure_from": "revPBE", "calculation": "the dielectric response", "qualified_as": {"TO phonon at Γ": "the highest polar mode's", "LO phonon at Γ": "the highest of several in any direction"}, "values": {"highest phonon at Γ with LO–TO splitting": 475, "TO phonon at Γ": 451, "LO phonon at Γ": 475}, "vCPU_hours": 0.11, "longest_run": "Our DFT code, revPBE DFPT Γ-point phonons, permittivity and Born charges with their ground state (8 atoms, 5×5×5 k-mesh, 5×5×5 k-mesh for the density and further k-points of its own for the field's response): 25 s on 16 vCPUs (AMD EPYC)"}, {"method": "RPBE", "program": "our DFT code", "structure_from": "RPBE", "calculation": "lattice dynamics at Γ", "values": {"highest phonon at Γ without LO–TO splitting": 448}, "vCPU_hours": 0.076, "longest_run": "Our DFT code, RPBE DFPT Γ-point phonons with their ground state (8 atoms, 5×5×5 k-mesh): 17 s on 16 vCPUs (AMD EPYC)"}, {"method": "RPBE", "program": "our DFT code", "structure_from": "RPBE", "calculation": "the dielectric response", "qualified_as": {"TO phonon at Γ": "the highest polar mode's", "LO phonon at Γ": "the highest of several in any direction"}, "values": {"highest phonon at Γ with LO–TO splitting": 473, "TO phonon at Γ": 448, "LO phonon at Γ": 473}, "vCPU_hours": 0.12, "longest_run": "Our DFT code, RPBE DFPT Γ-point phonons, permittivity and Born charges with their ground state (8 atoms, 5×5×5 k-mesh, 5×5×5 k-mesh for the density and further k-points of its own for the field's response): 26 s on 16 vCPUs (AMD EPYC)"}], "GGAs with dispersion forces": [{"method": "BEEF-vdW", "program": "VASP 6.6.1", "structure_from": "BEEF-vdW", "calculation": "lattice dynamics at Γ", "values": {"highest phonon at Γ without LO–TO splitting": 461}}, {"method": "optB86b-vdW", "program": "VASP 6.6.1", "structure_from": "optB86b-vdW", "calculation": "lattice dynamics at Γ", "values": {"highest phonon at Γ without LO–TO splitting": 467}}, {"method": "optB88-vdW", "program": "VASP 6.6.1", "structure_from": "optB88-vdW", "calculation": "lattice dynamics at Γ", "values": {"highest phonon at Γ without LO–TO splitting": 457}}, {"method": "PBE+D3", "program": "our DFT code", "structure_from": "PBE+D3", "calculation": "lattice dynamics at Γ", "values": {"highest phonon at Γ without LO–TO splitting": 484}, "vCPU_hours": 0.098, "longest_run": "Our DFT code, PBE+D3 DFPT Γ-point phonons with their ground state (8 atoms, 147 k-points): 22 s on 16 vCPUs (AMD EPYC)"}, {"method": "PBE+D3", "program": "our DFT code", "structure_from": "PBE+D3", "calculation": "the dielectric response", "qualified_as": {"TO phonon at Γ": "the highest polar mode's", "LO phonon at Γ": "the highest of several in any direction"}, "caution": "Some of these results are doubtful; see the notes after them.", "values": {"highest phonon at Γ with LO–TO splitting": 505, "TO phonon at Γ": 484, "LO phonon at Γ": 505}, "vCPU_hours": 0.33, "longest_run": "Our DFT code, PBE+D3 DFPT Γ-point phonons, permittivity and Born charges with their ground state (8 atoms, 147 k-points, 256-point k-mesh for the field's response in a reduced basis): 75 s on 16 vCPUs (AMD EPYC)", "notes_on_the_results": {"notes": ["In PBE+D3, whose gaps are usually too narrow, the least direct gap is only 1.32 eV, so ε∞, which screens the LO–TO splitting, may be too large."]}}, {"method": "rev-vdW-DF2", "program": "VASP 6.6.1", "structure_from": "rev-vdW-DF2", "calculation": "lattice dynamics at Γ", "values": {"highest phonon at Γ without LO–TO splitting": 465}}, {"method": "revPBE+D3", "program": "our DFT code", "structure_from": "revPBE+D3", "calculation": "lattice dynamics at Γ", "values": {"highest phonon at Γ without LO–TO splitting": 502}, "vCPU_hours": 0.52, "longest_run": "Our DFT code, revPBE+D3 DFPT Γ-point phonons with their ground state (8 atoms, 600 k-points): 92 s on 16 vCPUs (AMD EPYC)"}, {"method": "revPBE+D3", "program": "our DFT code", "structure_from": "revPBE+D3", "calculation": "the dielectric response", "qualified_as": {"TO phonon at Γ": "the highest polar mode's", "LO phonon at Γ": "the highest of several in any direction"}, "caution": "Some of these results are doubtful; see the notes after them.", "values": {"highest phonon at Γ with LO–TO splitting": 522, "TO phonon at Γ": 502, "LO phonon at Γ": 522}, "vCPU_hours": 0.076, "longest_run": "Our DFT code, revPBE+D3 DFPT Γ-point phonons, permittivity and Born charges with their ground state (8 atoms, 147 k-points, 147-point k-mesh for the density and further k-points of its own for the field's response): 17 s on 16 vCPUs (AMD EPYC)", "notes_on_the_results": {"notes": ["In revPBE+D3, whose gaps are usually too narrow, the least direct gap is only 1.30 eV, so ε∞, which screens the LO–TO splitting, may be too large."]}}, {"method": "rVV10", "program": "VASP 6.6.1", "structure_from": "rVV10", "calculation": "lattice dynamics at Γ", "values": {"highest phonon at Γ without LO–TO splitting": 452}}, {"method": "vdW-DF-cx", "program": "VASP 6.6.1", "structure_from": "vdW-DF-cx", "calculation": "lattice dynamics at Γ", "values": {"highest phonon at Γ without LO–TO splitting": 474}}, {"method": "vdW-DF2", "program": "VASP 6.6.1", "structure_from": "vdW-DF2", "calculation": "lattice dynamics at Γ", "values": {"highest phonon at Γ without LO–TO splitting": 422}}, {"method": "vdW-DF3-opt2", "program": "VASP 6.6.1", "structure_from": "vdW-DF3-opt2", "calculation": "lattice dynamics at Γ", "values": {"highest phonon at Γ without LO–TO splitting": 467}}], "meta-GGAs": [{"method": "LAK", "program": "VASP 6.6.1", "structure_from": "LAK", "calculation": "lattice dynamics at Γ", "values": {"highest phonon at Γ without LO–TO splitting": 474}}, {"method": "MS2", "program": "VASP 6.6.1", "structure_from": "MS2", "calculation": "lattice dynamics at Γ", "values": {"highest phonon at Γ without LO–TO splitting": 501}}, {"method": "OFR2", "program": "VASP 6.6.1", "structure_from": "OFR2", "calculation": "lattice dynamics at Γ", "values": {"highest phonon at Γ without LO–TO splitting": 473}}, {"method": "revTPSS", "program": "VASP 6.6.1", "structure_from": "revTPSS", "calculation": "lattice dynamics at Γ", "values": {"highest phonon at Γ without LO–TO splitting": 478}}, {"method": "r²SCAN", "program": "our DFT code", "structure_from": "r²SCAN", "calculation": "lattice dynamics at Γ", "values": {"highest phonon at Γ without LO–TO splitting": 478}, "vCPU_hours": 0.2, "longest_run": "Our DFT code, r²SCAN DFPT Γ-point phonons with their ground state (8 atoms, 5×5×5 k-mesh): 46 s on 16 vCPUs (AMD EPYC)"}, {"method": "r²SCAN", "program": "our DFT code", "structure_from": "r²SCAN", "calculation": "the dielectric response", "qualified_as": {"TO phonon at Γ": "the highest polar mode's", "LO phonon at Γ": "the highest of several in any direction"}, "values": {"highest phonon at Γ with LO–TO splitting": 503, "TO phonon at Γ": 478, "LO phonon at Γ": 503}, "vCPU_hours": 0.089, "longest_run": "Our DFT code, r²SCAN DFPT Γ-point phonons, permittivity and Born charges with their ground state (8 atoms, 5×5×5 k-mesh, 5×5×5 k-mesh for the density and further k-points of its own for the field's response): 20 s on 16 vCPUs (AMD EPYC)"}, {"method": "r²SCAN", "program": "VASP 6.6.1", "structure_from": "r²SCAN", "calculation": "the dielectric response", "qualified_as": {"TO phonon at Γ": "the highest polar mode's", "LO phonon at Γ": "the highest of several in any direction"}, "notes": ["VASP calculated the response to a field from finite fields, and the vibrations at Γ from displacements in r²SCAN, for the crystal as our DFT code relaxed it."], "values": {"highest phonon at Γ with LO–TO splitting": 502, "TO phonon at Γ": 477, "LO phonon at Γ": 502}}, {"method": "r²SCAN+D3", "program": "our DFT code", "structure_from": "r²SCAN+D3", "calculation": "lattice dynamics at Γ", "values": {"highest phonon at Γ without LO–TO splitting": 488}, "vCPU_hours": 0.48, "longest_run": "Our DFT code, r²SCAN+D3 DFPT Γ-point phonons with their ground state (8 atoms, 5×5×5 k-mesh): 1.8 min on 16 vCPUs (AMD EPYC)"}, {"method": "r²SCAN+D3", "program": "our DFT code", "structure_from": "r²SCAN+D3", "calculation": "the dielectric response", "qualified_as": {"TO phonon at Γ": "the highest polar mode's", "LO phonon at Γ": "the highest of several in any direction"}, "values": {"highest phonon at Γ with LO–TO splitting": 512, "TO phonon at Γ": 488, "LO phonon at Γ": 512}, "vCPU_hours": 0.076, "longest_run": "Our DFT code, r²SCAN+D3 DFPT Γ-point phonons, permittivity and Born charges with their ground state (8 atoms, 5×5×5 k-mesh, 5×5×5 k-mesh for the density and further k-points of its own for the field's response): 17 s on 16 vCPUs (AMD EPYC)"}, {"method": "r²SCAN+D4", "program": "our DFT code", "structure_from": "r²SCAN+D4", "calculation": "lattice dynamics at Γ", "values": {"highest phonon at Γ without LO–TO splitting": 485}, "vCPU_hours": 0.098, "longest_run": "Our DFT code, r²SCAN+D4 finite-difference Γ-point phonons with their ground state (8 atoms, 5×5×5 k-mesh): 22 s on 16 vCPUs (AMD EPYC)"}, {"method": "r²SCAN+D4", "program": "our DFT code", "structure_from": "r²SCAN+D4", "calculation": "the dielectric response", "qualified_as": {"TO phonon at Γ": "the highest polar mode's", "LO phonon at Γ": "the highest of several in any direction"}, "values": {"highest phonon at Γ with LO–TO splitting": 510, "TO phonon at Γ": 485, "LO phonon at Γ": 510}, "vCPU_hours": 0.14, "longest_run": "Our DFT code, r²SCAN+D4 finite-difference Γ-point phonons with their ground state (8 atoms, 5×5×5 k-mesh): 20 s on 16 vCPUs (AMD EPYC)"}, {"method": "r²SCAN+rVV10", "program": "our DFT code", "structure_from": "r²SCAN+rVV10", "calculation": "lattice dynamics at Γ", "values": {"highest phonon at Γ without LO–TO splitting": 483}, "vCPU_hours": 0.59, "longest_run": "Our DFT code, r²SCAN+rVV10 finite-difference Γ-point phonons with their ground state (8 atoms, 5×5×5 k-mesh): 2.2 min on 16 vCPUs (AMD EPYC)"}, {"method": "r²SCAN+rVV10", "program": "our DFT code", "structure_from": "r²SCAN+rVV10", "calculation": "the dielectric response", "qualified_as": {"TO phonon at Γ": "the highest polar mode's", "LO phonon at Γ": "the highest of several in any direction"}, "values": {"highest phonon at Γ with LO–TO splitting": 508, "TO phonon at Γ": 484, "LO phonon at Γ": 508}, "vCPU_hours": 0.23, "longest_run": "Our DFT code, r²SCAN+rVV10 finite-difference Γ-point phonons with their ground state (8 atoms, 5×5×5 k-mesh): 31 s on 16 vCPUs (AMD EPYC)"}, {"method": "r²SCAN, harmonic", "program": "our DFT code", "structure_from": "r²SCAN", "calculation": "harmonic phonons", "values": {"highest phonon at Γ without LO–TO splitting": 478, "highest phonon at Γ with LO–TO splitting": 503}, "vCPU_hours": 2.3, "longest_run": "Our DFT code, r²SCAN DFPT permittivity and Born charges with their ground state (8 atoms, 5×5×5 k-mesh, 6×6×6 k-mesh for the field's response in a reduced basis): 2.0 min on 16 vCPUs (Intel Xeon)"}, {"method": "r²SCAN-L", "program": "VASP 6.6.1", "structure_from": "r²SCAN-L", "calculation": "lattice dynamics at Γ", "values": {"highest phonon at Γ without LO–TO splitting": 470}}, {"method": "SCAN", "program": "VASP 6.6.1", "structure_from": "SCAN", "calculation": "lattice dynamics at Γ", "values": {"highest phonon at Γ without LO–TO splitting": 481}}], "hybrid functionals": [{"method": "B3LYP", "program": "our DFT code", "structure_from": "B3LYP", "calculation": "lattice dynamics at Γ", "values": {"highest phonon at Γ without LO–TO splitting": 462}, "vCPU_hours": 2.6, "longest_run": "Our DFT code, B3LYP DFPT Γ-point phonons with their ground state (8 atoms, 32 k-points): 8.4 min on 16 vCPUs (Intel Xeon)"}, {"method": "B3LYP", "program": "our DFT code", "structure_from": "B3LYP", "calculation": "the dielectric response", "qualified_as": {"TO phonon at Γ": "the highest polar mode's", "LO phonon at Γ": "the highest of several in any direction"}, "values": {"highest phonon at Γ with LO–TO splitting": 490, "TO phonon at Γ": 462, "LO phonon at Γ": 490}, "vCPU_hours": 4.6, "longest_run": "Our DFT code, B3LYP DFPT Γ-point phonons with their ground state (8 atoms, 32 k-points): 5.2 min on 16 vCPUs (AMD EPYC)"}, {"method": "HSE06", "program": "our DFT code", "structure_from": "HSE06", "calculation": "lattice dynamics at Γ", "values": {"highest phonon at Γ without LO–TO splitting": 489}, "vCPU_hours": 3.4, "longest_run": "Our DFT code, HSE06 DFPT Γ-point phonons with their ground state (8 atoms, 75 k-points): 5.0 min on 32 vCPUs (AMD EPYC)"}, {"method": "HSE06", "program": "our DFT code", "structure_from": "HSE06", "calculation": "the dielectric response", "qualified_as": {"TO phonon at Γ": "the highest polar mode's", "LO phonon at Γ": "the highest of several in any direction"}, "values": {"highest phonon at Γ with LO–TO splitting": 515, "TO phonon at Γ": 490, "LO phonon at Γ": 515}, "vCPU_hours": 3.6, "longest_run": "Our DFT code, HSE06 DFPT permittivity and Born charges with their ground state (8 atoms, 3×3×3 k-mesh, 4×4×4 k-mesh for the field's response in a reduced basis, 3×3×3 k-mesh for the exact exchange in that response): 7.1 min on 16 vCPUs (Intel Xeon)"}, {"method": "HSE06+D3", "program": "our DFT code", "structure_from": "HSE06+D3", "calculation": "lattice dynamics at Γ", "values": {"highest phonon at Γ without LO–TO splitting": 515}, "vCPU_hours": 6.4, "longest_run": "Our DFT code, HSE06+D3 DFPT Γ-point phonons with their ground state (8 atoms, 75 k-points): 11 min on 32 vCPUs (AMD EPYC)"}, {"method": "HSE06+D3", "program": "our DFT code", "structure_from": "HSE06+D3", "calculation": "the dielectric response", "qualified_as": {"TO phonon at Γ": "the highest polar mode's", "LO phonon at Γ": "the highest of several in any direction"}, "values": {"highest phonon at Γ with LO–TO splitting": 539, "TO phonon at Γ": 516, "LO phonon at Γ": 539}, "vCPU_hours": 3.7, "longest_run": "Our DFT code, HSE06 DFPT permittivity and Born charges with their ground state (8 atoms, 75 k-points): 3.5 min on 32 vCPUs (AMD EPYC)"}, {"method": "HSEsol", "program": "our DFT code", "structure_from": "HSEsol", "calculation": "lattice dynamics at Γ", "values": {"highest phonon at Γ without LO–TO splitting": 499}, "vCPU_hours": 3.4, "longest_run": "Our DFT code, HSEsol DFPT Γ-point phonons with their ground state (8 atoms, 75 k-points): 5.8 min on 32 vCPUs (AMD EPYC)"}, {"method": "HSEsol", "program": "our DFT code", "structure_from": "HSEsol", "calculation": "the dielectric response", "qualified_as": {"TO phonon at Γ": "the highest polar mode's", "LO phonon at Γ": "the highest of several in any direction"}, "values": {"highest phonon at Γ with LO–TO splitting": 522, "TO phonon at Γ": 499, "LO phonon at Γ": 522}, "vCPU_hours": 18, "longest_run": "Our DFT code, HSEsol DFPT permittivity and Born charges with their ground state (8 atoms, 5×5×5 k-mesh, 6×6×6 k-mesh for the field's response in a reduced basis, 3×3×3 k-mesh for the exact exchange in that response): 16 min on 32 vCPUs (Intel Xeon)"}, {"method": "PBE0", "program": "our DFT code", "structure_from": "PBE0", "calculation": "lattice dynamics at Γ", "values": {"highest phonon at Γ without LO–TO splitting": 492}, "vCPU_hours": 4.6, "longest_run": "Our DFT code, PBE0 DFPT Γ-point phonons with their ground state (8 atoms, 75 k-points): 7.8 min on 32 vCPUs (AMD EPYC)"}, {"method": "PBE0", "program": "our DFT code", "structure_from": "PBE0", "calculation": "the dielectric response", "qualified_as": {"TO phonon at Γ": "the highest polar mode's", "LO phonon at Γ": "the highest of several in any direction"}, "values": {"highest phonon at Γ with LO–TO splitting": 518, "TO phonon at Γ": 492, "LO phonon at Γ": 518}, "vCPU_hours": 6.6, "longest_run": "Our DFT code, PBE0 DFPT Γ-point phonons with their ground state (8 atoms, 75 k-points): 8.5 min on 32 vCPUs (Intel Xeon)"}, {"method": "r²SCAN0", "program": "our DFT code", "structure_from": "r²SCAN0", "calculation": "lattice dynamics at Γ", "values": {"highest phonon at Γ without LO–TO splitting": 499}, "vCPU_hours": 3.1, "longest_run": "Our DFT code, r²SCAN0 DFPT Γ-point phonons with their ground state (8 atoms, 75 k-points): 4.8 min on 32 vCPUs (AMD EPYC)"}, {"method": "r²SCAN0", "program": "our DFT code", "structure_from": "r²SCAN0", "calculation": "the dielectric response", "qualified_as": {"TO phonon at Γ": "the highest polar mode's", "LO phonon at Γ": "the highest of several in any direction"}, "values": {"highest phonon at Γ with LO–TO splitting": 527, "TO phonon at Γ": 499, "LO phonon at Γ": 527}, "vCPU_hours": 6.3, "longest_run": "Our DFT code, r²SCAN0 DFPT permittivity and Born charges with their ground state (8 atoms, 5×5×5 k-mesh): 5.6 min on 32 vCPUs (Intel Xeon)"}, {"method": "r²SCANh", "program": "our DFT code", "structure_from": "r²SCANh", "calculation": "lattice dynamics at Γ", "values": {"highest phonon at Γ without LO–TO splitting": 486}, "vCPU_hours": 3.6, "longest_run": "Our DFT code, r²SCANh DFPT Γ-point phonons with their ground state (8 atoms, 75 k-points): 6.0 min on 32 vCPUs (Intel Xeon)"}, {"method": "r²SCANh", "program": "our DFT code", "structure_from": "r²SCANh", "calculation": "the dielectric response", "qualified_as": {"TO phonon at Γ": "the highest polar mode's", "LO phonon at Γ": "the highest of several in any direction"}, "values": {"highest phonon at Γ with LO–TO splitting": 513, "TO phonon at Γ": 486, "LO phonon at Γ": 513}, "vCPU_hours": 6.0, "longest_run": "Our DFT code, r²SCANh DFPT Γ-point phonons with their ground state (8 atoms, 75 k-points): 6.4 min on 32 vCPUs (Intel Xeon)"}]}, "notes_on_the_results": {"notes_on_several_methods": [{"methods": ["LDA in our DFT code, on the structure from LDA", "BLYP in our DFT code, on the structure from BLYP", "PBE in our DFT code, on the structure from PBE", "PBEsol in our DFT code, on the structure from PBEsol", "revPBE in our DFT code, on the structure from revPBE", "RPBE in our DFT code, on the structure from RPBE", "PBE+D3 in our DFT code, on the structure from PBE+D3", "revPBE+D3 in our DFT code, on the structure from revPBE+D3", "r²SCAN in our DFT code, on the structure from r²SCAN", "r²SCAN+D3 in our DFT code, on the structure from r²SCAN+D3"], "note": "The k-mesh may be coarse for the vibrations. It wasn't refined further, since a small error in their forces would change the static permittivity by under 4%."}, {"methods": ["B3LYP in our DFT code, on the structure from B3LYP", "HSE06+D3 in our DFT code, on the structure from HSE06+D3", "PBE0 in our DFT code, on the structure from PBE0", "r²SCAN0 in our DFT code, on the structure from r²SCAN0", "r²SCANh in our DFT code, on the structure from r²SCANh"], "note": "The field's k-mesh was a little too coarse. So the response is corrected by two thirds of the change that r²SCAN shows from that mesh to a converged one, since HSE06's electronic permittivity changed by about that share in our tests."}]}}